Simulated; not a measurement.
{"formula": "TlGdSeS", "space_group": "R3m", "property": "electric field gradients and quadrupole couplings", "method": {"name": "r²SCAN+rVV10", "program": "dft", "known_error": "In our tests on 74 crystals, none a known magnet or with a U, 83 quadrupole couplings lay typically 10% from the measured ones, but small ones can be far off, and in four salts with nearly degenerate d orbitals Fe's Mössbauer splittings were mostly 1.6 to 3 times too large."}, "notes": ["The gradients are for atoms at rest. Vzz is the tensor's principal value of largest size. A coupling is the size of eQVzz/h, for the isotope's tabulated quadrupole moment Q (Stone, IAEA, INDC(NDS)-0833, 2021).", "Spin–orbit coupling is left out, which can move the gradients at and beside Tl and Gd. In our tests it moved some heavy elements' by next to nothing, and Bi's in Bi₂Se₃ by over half.", "The gradient at Gd is less sure than the known error says: in our tests on three metals, Gd's was 0.4 to 1.6 times the measured one.", "We haven't compared a gradient at Tl with measurement, so the known error doesn't cover it.", "The gradients are those of the magnetic state, whose order, uneven filling of the orbitals or slight distortion can give a site a gradient or an asymmetry that the structure's symmetry forbids. Where it makes a site's atoms differ, the largest is given. An NQR line leaves out the hyperfine field of that order, which would split it.", "The remaining notes are on the crystal's structure and ground state.", "The gap in r²SCAN+rVV10 is typically 20 to 30% too narrow, by our tests.", "r²SCAN+rVV10 can choose the wrong magnetic order, or give one to a crystal that really has none."], "structure": {"cell": {"a": 4.11, "c": 22.699}, "sites": [["Tl", "3a", 0, 0, 0], ["Gd", "3a", 0, 0, 0.4964], ["Se", "3a", 0, 0, 0.2364], ["S", "3a", 0, 0, 0.7668]], "relaxed_in": "r²SCAN+rVV10", "starting_structure": "a calculated one from the Open Quantum Materials Database"}, "values": {"sites": {"Tl": {"Vzz_1e21_V_per_m2": -6.48, "asymmetry": 0.01}, "Gd": {"Vzz_1e21_V_per_m2": 3.69, "asymmetry": 0.04, "isotope": "155Gd", "quadrupole_coupling_size_MHz": 113, "highest_NQR_line_MHz": 56.7}, "Se": {"Vzz_1e21_V_per_m2": 3.24, "asymmetry": 0.01}, "S": {"Vzz_1e21_V_per_m2": 0.91, "asymmetry": 0.02, "Vzz_axis": "along c", "isotope": "33S", "quadrupole_coupling_size_MHz": 1.52, "highest_NQR_line_MHz": 0.761}}}, "ground_state": {"method": "r²SCAN+rVV10", "program": "dft", "energy_above_hull_meV_per_atom": 2, "magnetic_order": "antiferromagnetic"}, "notes_on_the_results": {"notes": ["By Löwdin's projections, S's p orbital along the axis of Vzz holds 1.56 electrons, and the two across it 1.59 each on average. These counts move charge from anions to cations, so they compare only between sites with like neighbours, and to about 0.03 electron. In our tests an imbalance of under 0.2 electron followed the gradient poorly."]}, "run_times": {"this_property": ["r²SCAN+rVV10 single point with electric field gradients (8 atoms, 196 k-points, spin-polarised): 53 s on 16 vCPUs (Intel Xeon).", "r²SCAN+rVV10 single point (8 atoms, 196 k-points, spin-polarised): 27 s on 16 vCPUs (AMD EPYC).", "Together these used 21 vCPU-minutes."]}}